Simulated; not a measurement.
{"formula": "Mg2AgSn", "space_group": "P2_1/m", "property": "orbital make-up of the electronic states", "method": {"name": "r²SCAN, with Löwdin's projections of the states", "program": "our DFT code", "known_error": "In our tests on 61 crystals, our DFT code and VASP agreed within 0.05 eV on a centre and 1 point on a share nine times in ten, but another choice of orbitals often changes a share by 10 to 60% of itself, and typically moves a centre by 0.1 eV, or by 0.3 for an early metal's d and 0.7 for a metal's p."}, "notes": ["Our DFT code projects the states on free atoms' orbitals, made orthogonal by Löwdin's method, and our own script averages over energy, so counts and shares are approximate.", "A shell's centre is the mean energy of the middle 80% of its filled states, over all its element's atoms, and its marks are the means around their 10% and 90% points. Its count includes its share of the bonds, so a formally empty shell has one too.", "Energies are from the Fermi level, and states are counted down to −12 eV, or −17 for Sn 5s and Sn 5p. A shell may have gaps between its marks, so its centre is a mean and needn't be a level. Weight in a distant band can pull a mark far out, and the centre too.", "Densities of states are of both spins, and are converged to about 5%, except beside narrow peaks and in dips. Those at the Fermi level are averaged over about 0.1 eV, so beside a steep edge they take in its tail.", "These states are calculated without spin–orbit coupling, which would split Sn 5p."], "caution": "Some of these results are doubtful; see the notes after them.", "structure": {"cell": {"a": 5.699, "b": 4.564, "c": 6.953, "beta": 109.71}, "sites": [["Mg", "2e", 0.1497, 0.25, 0.4245], ["Mg", "2e", 0.2344, 0.25, 0.9113], ["Ag", "2e", 0.6321, 0.25, 0.3147], ["Sn", "2e", 0.6896, 0.25, 0.7826]], "relaxed_in": "r²SCAN", "starting_structure": "a calculated one from the Alexandria database"}, "values": {"filled_shells": {"Ag 4d": {"electrons_per_atom": 9.8, "centre_eV": -5.51, "lower_mark_eV": -5.9, "upper_mark_eV": -4.7}, "Sn 5s": {"electrons_per_atom": 1.7, "centre_eV": -7.6, "lower_mark_eV": -9.2, "upper_mark_eV": -3.0}, "Sn 5p": {"electrons_per_atom": 4.0, "centre_eV": -2.75, "lower_mark_eV": -5.7, "upper_mark_eV": -0.6}}, "states_at_the_fermi_level_per_eV_per_atom": 0.26, "mean_states_per_eV_per_atom_in_ranges_from_the_fermi_level": {"−1.5 to 0 eV": 0.36, "−0.3 to 0 eV": 0.29, "0 to 0.3 eV": 0.27, "0 to 1.5 eV": 0.27}, "shares_at_the_fermi_level_percent": {"Sn 5p": 52, "Ag 4d": 4, "Sn 5s": 2, "the rest": 42}, "states_at_the_fermi_level_per_eV_per_atom_of_its_element": {"Ag 4d": 0.037, "Sn 5s": 0.025, "Sn 5p": 0.55}}, "ground_state": {"method": "r²SCAN", "program": "our DFT code", "energy_above_hull_meV_per_atom": 75, "magnetic_order": "none"}, "notes_on_the_results": {"notes": ["Within 1.5 eV of the Fermi level the density of states, per eV and atom and averaged over about 0.1 eV, is highest (0.40) at −1.25 eV. Within 1.5 eV of the Fermi level it is lowest (0.20) at +1.15 eV.", "The rest of the states lies in shells that aren't named, such as most elements' outer s, or in no orbital, as between the atoms. At the Fermi level it is so large that the named shells are a poor description. Most metals' empty p shells aren't projected on, so their neighbours' counts and shares take in part of that weight."]}, "run_times": {"this_property": ["Our DFT code, r²SCAN single point with density of states (8 atoms, 336 k-points, 1,800-point k-mesh for the density of states): 13 s on 16 vCPUs (AMD EPYC)."]}}